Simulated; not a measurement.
{"material": "amorphous SiO₂/largely crystalline HfO₂ with an oxide layer of 75% Ta and 25% Ce", "family": "dipole layers between amorphous silica and largely crystalline hafnia", "design": {"dopant": "Ce", "codopant": "Ta", "share": 75}, "added_cations_1e14_per_cm2": {"Ce": 1.81, "Ta": 5.44}, "method": "Learned potentials made this structure. NEP89 quenched the two films, and PET-MAD relaxed them, and then, with every mass set to 25 u, melted the middle of the stack at 5000 K, held it at 3200 K for 4.5 ps, cooled it to 1400 K in 9 ps and then to 100 K, and relaxed it. r²SCAN at 500 eV (PAW, Γ point, dipole correction) then relaxed it for up to 12 steps, towards 0.12 eV/Å. Atoms tagged 0 stayed where the potentials put them, and those tagged 2 moved as one body. The undoped stacks' and crystalline oxides' values were calculated beforehand in the DFT code, with the same PAW files. A threshold shift is the vacuum step of a blank, which is the same stack with a layer of HfO₂, less this stack's.", "check_against_measurements": "This method missed its check: for six elements, differences between mean shifts were 0.32 V off, where 0.25 was allowed and predicting no change gives 0.44. That supports a large change's direction, and not its size. The other quantities are unchecked. No measured shift was compared for Ce.", "limits": "There is no silicon channel, gate metal or fixed charge, and the layer was put at the interface by hand. The potentials have no explicit long-range electrostatics. PET-MAD's energies favour large dipoles more than r²SCAN's do, so it probably exaggerates differences between layers. The slab's free faces can set its gap. The melt's height is fixed by an assumed volume for each oxide, which the added thickness mostly repeats.", "note": "This is one small glass. Its step scatters from glass to glass by 0.6 to 1.2 V, depending on the layer, so only the mean of many is a prediction. A state's shares are as the DFT code divides it among the atoms, and another division would give other shares.", "zero_of_the_shifts": "The blank only adds HfO₂ to HfO₂, which should shift nothing, yet its vacuum step lies 0.26 ± 0.05 V from that of the stack with no layer, for an unknown cause. So the zero of these shifts is unsure by about that much, and those from the blank were mostly more negative than the measured ones.", "threshold_shift_of_all_cells_V": {"mean": -0.377, "standard_error": 0.063, "cells": 125, "mean_from_the_stack_with_no_layer": -0.113}, "r2SCAN": {"vacuum_step_hafnia_less_silica_eV": -0.406, "slab_gap_eV": 1.259, "highest_filled_state_shares": {"O": 0.96, "Si": 0.0, "Hf": 0.04, "Ta": 0.0, "Ce": 0.0}, "lowest_empty_state_shares": {"O": 0.04, "Si": 0.0, "Hf": 0.0, "Ta": 0.0, "Ce": 0.95}, "threshold_shift_V": -1.183, "largest_force_left_eV_per_angstrom": 0.079, "dopants": {"Ce": {"effective_coordination_number": 4.88, "oxygen_bond_angstrom": 2.228, "share_of_its_oxygens_on_Si": 0.09, "share_of_its_oxygens_on_Hf": 0.73}, "Ta": {"effective_coordination_number": 4.69, "oxygen_bond_angstrom": 1.913, "share_of_its_oxygens_on_Si": 0.23, "share_of_its_oxygens_on_Hf": 0.54}}, "Si_O_Si_bridges": 44, "oxygens_on_one_Si": 8, "O_O_bonds": 0}, "structure_from_the_learned_potentials": {"cell_angstrom": [10.5, 10.5, 30.0], "elements": "O Si O O Si O O O O O O O Si Si O O Si Si O O Si O O O O O O Si Si O Si Si O Si Si Si O Si O O O Si Si O O O O O Si Si O O Si Si O O O O O O Si O O O O Si O O O O Si O O O O Hf O O Hf O O O O O O O Hf O O O O O O Hf O O O O Hf O O O Hf Hf O O Hf Hf O O O O O O O O Hf O Hf O Hf Hf O Hf O Hf O Hf O Hf Hf O Hf O O Hf O Hf Hf O O Hf O Hf Ta O O O O O O O Ce O O Ta O Ce Ta Ta O Ta O O O O O Ta O O O", "tags": "111010100010011100000100100111111011000101011111000100100001010010110010122222112211112221212122112212111122211111121222122221212111212122211211111111111111111111111111111", "positions_angstrom": [[1.648, 2.813, 9.443], [1.952, 9.87, 13.782], [10.145, 5.634, 16.49], [10.174, 3.996, 5.348], [5.07, 2.821, 11.283], [6.128, 1.006, 5.826], [5.911, 1.913, 10.287], [4.032, 7.667, 8.449], [0.287, 7.834, 7.664], [8.171, 8.088, 8.013], [4.122, 5.984, 18.902], [9.475, 1.37, 5.739], [5.433, 10.312, 6.72], [2.779, 3.969, 9.458], [9.648, 9.194, 10.01], [10.373, 1.406, 10.71], [9.619, 8.668, 8.414], [2.504, 10.096, 6.982], [2.319, 4.42, 5.726], [2.261, 8.677, 6.18], [0.765, 8.012, 6.119], [2.704, 10.157, 12.38], [1.303, 0.606, 6.609], [10.314, 9.224, 5.509], [5.218, 9.358, 12.74], [5.412, 8.695, 6.403], [7.575, 3.194, 5.65], [1.433, 4.793, 12.996], [4.258, 10.393, 11.947], [5.931, 4.23, 11.614], [5.633, 7.952, 13.481], [0.497, 2.906, 10.591], [9.99, 4.031, 9.985], [4.936, 7.294, 7.145], [5.862, 5.892, 11.304], [3.418, 8.826, 9.482], [6.409, 2.52, 7.952], [6.594, 1.3, 9.013], [6.242, 6.45, 7.592], [3.77, 3.447, 10.602], [8.523, 5.543, 8.572], [9.223, 0.236, 10.51], [10.264, 0.127, 6.393], [8.488, 0.03, 15.123], [1.1, 3.497, 12.014], [5.68, 2.182, 17.303], [6.344, 6.805, 12.552], [4.302, 7.191, 14.045], [9.132, 2.937, 6.056], [0.816, 5.0, 5.98], [6.099, 10.469, 8.203], [2.454, 7.975, 10.462], [6.217, 2.586, 6.327], [9.75, 4.507, 8.446], [1.761, 6.163, 12.204], [9.269, 3.171, 7.66], [0.504, 5.069, 7.578], [4.152, 6.164, 6.269], [0.719, 6.55, 5.416], [4.34, 9.832, 10.39], [3.755, 4.588, 6.499], [4.286, 6.228, 11.09], [2.544, 9.824, 8.574], [3.454, 4.271, 8.063], [8.738, 0.091, 12.093], [7.463, 6.754, 8.585], [8.911, 7.847, 16.341], [8.049, 0.862, 9.603], [3.888, 0.28, 6.579], [4.923, 3.544, 6.001], [2.692, 6.454, 10.927], [9.679, 10.195, 7.856], [1.637, 0.436, 19.929], [2.71, 2.426, 22.632], [10.484, 2.417, 22.827], [4.114, 7.667, 23.122], [2.742, 0.669, 24.583], [7.994, 0.669, 24.583], [7.367, 9.167, 16.286], [9.83, 9.282, 19.112], [10.478, 5.914, 22.831], [7.988, 4.168, 24.598], [1.328, 8.41, 14.053], [10.118, 1.321, 18.256], [0.587, 9.608, 16.483], [6.767, 5.477, 18.63], [9.361, 4.164, 23.122], [2.738, 4.166, 24.593], [0.303, 0.662, 24.642], [4.46, 9.381, 18.809], [2.702, 5.912, 22.635], [7.976, 4.539, 15.876], [7.951, 5.912, 22.637], [7.786, 5.797, 20.484], [7.961, 2.428, 22.637], [10.485, 9.412, 22.823], [9.197, 7.695, 21.072], [6.841, 7.711, 20.265], [1.452, 2.417, 24.214], [7.991, 7.665, 24.588], [1.579, 7.671, 21.065], [5.55, 7.672, 24.652], [5.415, 7.499, 18.944], [6.655, 2.472, 20.95], [6.505, 7.543, 17.239], [4.106, 7.652, 20.886], [4.114, 4.168, 23.122], [6.703, 2.42, 24.219], [5.231, 9.416, 22.83], [7.623, 2.375, 19.254], [9.18, 0.799, 20.939], [2.106, 5.614, 16.515], [4.873, 5.058, 16.083], [3.079, 10.25, 14.895], [5.452, 10.158, 16.571], [0.3, 7.665, 24.647], [8.135, 6.103, 17.189], [5.554, 0.668, 24.645], [9.366, 7.663, 23.119], [5.547, 4.168, 24.651], [8.133, 9.598, 20.37], [4.12, 0.67, 23.118], [2.739, 7.665, 24.59], [6.698, 5.917, 24.222], [5.235, 2.421, 22.829], [5.833, 0.628, 18.587], [5.227, 5.92, 22.836], [2.852, 9.335, 20.466], [2.708, 9.415, 22.634], [2.851, 6.002, 20.511], [0.171, 7.494, 19.682], [0.689, 0.439, 13.828], [1.451, 9.412, 24.214], [3.78, 0.576, 21.089], [7.96, 9.415, 22.635], [2.825, 2.301, 20.356], [0.297, 4.164, 24.648], [9.371, 0.664, 23.117], [6.701, 9.417, 24.216], [4.932, 2.254, 19.74], [2.615, 0.417, 17.532], [1.447, 5.912, 24.218], [9.044, 4.119, 20.959], [1.165, 4.273, 17.812], [0.763, 10.367, 18.244], [7.436, 9.95, 18.306], [2.852, 3.326, 18.408], [6.763, 6.522, 10.072], [2.721, 4.699, 14.01], [2.138, 5.39, 9.854], [6.507, 0.336, 20.552], [6.637, 8.384, 14.633], [0.656, 7.601, 15.947], [3.515, 4.158, 21.017], [1.272, 5.758, 19.256], [9.372, 0.786, 13.744], [6.34, 4.395, 20.895], [5.102, 3.925, 18.155], [3.636, 9.684, 16.596], [3.543, 5.938, 15.294], [3.246, 7.853, 16.347], [9.697, 4.086, 15.25], [0.5, 3.16, 16.138], [0.072, 5.077, 13.858], [9.098, 6.377, 18.931], [4.591, 1.515, 12.231], [9.692, 3.892, 18.304], [9.59, 2.63, 19.645], [0.915, 2.979, 20.09], [1.733, 8.586, 18.73], [9.151, 2.604, 13.998]]}, "structure_after_r2SCAN": {"cell_angstrom": [10.5, 10.5, 30.0], "elements": "O Si O O Si O O O O O O O Si Si O O Si Si O O Si O O O O O O Si Si O Si Si O Si Si Si O Si O O O Si Si O O O O O Si Si O O Si Si O O O O O O Si O O O O Si O O O O Si O O O O Hf O O Hf O O O O O O O Hf O O O O O O Hf O O O O Hf O O O Hf Hf O O Hf Hf O O O O O O O O Hf O Hf O Hf Hf O Hf O Hf O Hf O Hf Hf O Hf O O Hf O Hf Hf O O Hf O Hf Ta O O O O O O O Ce O O Ta O Ce Ta Ta O Ta O O O O O Ta O O O", "tags": "111010100010011100000100100111111011000101011111000100100001010010110010122222112211112221212122112212111122211111121222122221212111212122211211111111111111111111111111111", "positions_angstrom": [[1.61, 2.768, 9.394], [1.869, 9.717, 13.789], [10.046, 5.432, 16.522], [10.174, 3.996, 5.348], [5.022, 2.754, 11.285], [6.128, 1.006, 5.826], [5.892, 1.876, 10.288], [4.032, 7.667, 8.449], [0.287, 7.834, 7.664], [8.171, 8.088, 8.013], [3.999, 5.708, 18.914], [9.475, 1.37, 5.739], [5.433, 10.312, 6.72], [2.75, 3.917, 9.436], [9.64, 9.172, 10.004], [10.352, 1.359, 10.694], [9.619, 8.668, 8.414], [2.504, 10.096, 6.982], [2.319, 4.42, 5.726], [2.261, 8.677, 6.18], [0.765, 8.012, 6.119], [2.635, 10.082, 12.406], [1.303, 0.606, 6.609], [10.314, 9.224, 5.509], [5.123, 9.249, 12.78], [5.412, 8.695, 6.403], [7.575, 3.194, 5.65], [1.41, 4.694, 12.988], [4.192, 10.31, 11.98], [5.868, 4.174, 11.613], [5.541, 7.825, 13.493], [0.472, 2.855, 10.564], [9.978, 4.004, 9.976], [4.936, 7.294, 7.145], [5.823, 5.833, 11.277], [3.378, 8.788, 9.488], [6.409, 2.52, 7.952], [6.594, 1.3, 9.013], [6.242, 6.45, 7.592], [3.73, 3.365, 10.572], [8.523, 5.543, 8.572], [9.194, 0.202, 10.517], [10.264, 0.127, 6.393], [8.38, -0.173, 15.126], [1.074, 3.422, 11.988], [5.579, 1.913, 17.336], [6.296, 6.741, 12.525], [4.243, 7.012, 14.044], [9.132, 2.937, 6.056], [0.816, 5.0, 5.98], [6.099, 10.469, 8.203], [2.398, 7.907, 10.427], [6.217, 2.586, 6.327], [9.75, 4.507, 8.446], [1.735, 6.07, 12.197], [9.269, 3.171, 7.66], [0.504, 5.069, 7.578], [4.152, 6.164, 6.269], [0.719, 6.55, 5.416], [4.296, 9.764, 10.421], [3.755, 4.588, 6.499], [4.25, 6.178, 11.04], [2.544, 9.824, 8.574], [3.454, 4.271, 8.063], [8.676, 0.017, 12.074], [7.463, 6.754, 8.585], [8.801, 7.629, 16.329], [8.044, 0.852, 9.594], [3.888, 0.28, 6.579], [4.923, 3.544, 6.001], [2.65, 6.391, 10.915], [9.679, 10.195, 7.856], [1.515, 0.152, 19.949], [2.575, 2.136, 22.654], [10.349, 2.128, 22.849], [3.979, 7.378, 23.144], [2.607, 0.38, 24.605], [7.859, 0.38, 24.605], [7.26, 8.965, 16.319], [9.71, 8.996, 19.112], [10.343, 5.625, 22.853], [7.853, 3.879, 24.62], [1.253, 8.238, 13.997], [10.015, 1.052, 18.273], [0.532, 9.314, 16.499], [6.634, 5.243, 18.637], [9.226, 3.875, 23.144], [2.603, 3.877, 24.614], [0.168, 0.373, 24.664], [4.326, 9.082, 18.804], [2.567, 5.622, 22.657], [7.897, 4.357, 15.851], [7.816, 5.623, 22.659], [7.677, 5.523, 20.503], [7.826, 2.139, 22.658], [10.35, 9.123, 22.845], [9.084, 7.404, 21.083], [6.724, 7.438, 20.283], [1.317, 2.128, 24.236], [7.856, 7.376, 24.61], [1.452, 7.376, 21.089], [5.415, 7.383, 24.674], [5.304, 7.212, 18.968], [6.528, 2.191, 20.976], [6.408, 7.326, 17.257], [3.986, 7.368, 20.891], [3.979, 3.879, 23.144], [6.568, 2.131, 24.241], [5.096, 9.127, 22.852], [7.527, 2.138, 19.298], [9.055, 0.504, 20.954], [2.013, 5.351, 16.469], [4.809, 4.852, 16.108], [2.975, 10.033, 14.934], [5.309, 9.901, 16.588], [0.165, 7.376, 24.669], [8.003, 5.88, 17.203], [5.419, 0.379, 24.666], [9.231, 7.374, 23.141], [5.412, 3.879, 24.673], [8.012, 9.325, 20.39], [3.985, 0.381, 23.14], [2.604, 7.376, 24.611], [6.563, 5.628, 24.244], [5.1, 2.132, 22.851], [5.672, 0.348, 18.623], [5.092, 5.631, 22.858], [2.726, 9.043, 20.5], [2.574, 9.126, 22.656], [2.734, 5.713, 20.529], [0.059, 7.212, 19.696], [0.587, 0.259, 13.857], [1.316, 9.123, 24.236], [3.659, 0.28, 21.097], [7.826, 9.126, 22.657], [2.702, 2.023, 20.394], [0.162, 3.875, 24.67], [9.236, 0.375, 23.139], [6.566, 9.128, 24.238], [4.809, 1.978, 19.754], [2.497, 0.168, 17.571], [1.312, 5.623, 24.24], [8.947, 3.862, 20.968], [1.078, 4.032, 17.802], [0.646, 10.096, 18.288], [7.309, 9.716, 18.325], [2.726, 3.054, 18.431], [6.742, 6.478, 10.059], [2.701, 4.546, 13.972], [2.092, 5.325, 9.846], [6.383, 0.062, 20.567], [6.553, 8.229, 14.646], [0.493, 7.362, 15.84], [3.408, 3.876, 21.029], [1.171, 5.488, 19.252], [9.274, 0.626, 13.772], [6.234, 4.118, 20.9], [4.978, 3.655, 18.177], [3.501, 9.422, 16.636], [3.488, 5.751, 15.323], [3.121, 7.587, 16.329], [9.628, 3.922, 15.224], [0.398, 2.957, 16.102], [0.061, 4.973, 13.885], [8.979, 6.105, 18.936], [4.55, 1.435, 12.219], [9.62, 3.62, 18.306], [9.482, 2.378, 19.664], [0.803, 2.695, 20.148], [1.628, 8.318, 18.764], [9.086, 2.454, 13.983]]}, "run_times": ["melt and quench of 2 cells with the learned potential PET-MAD, 64 runs (171 atoms): 2,213 to 5,624 s each on 4 vCPUs (AMD EPYC, Intel Xeon).", "r²SCAN relaxation, 128 runs (171 atoms): 453 to 12,162 s each on 16 vCPUs (AMD EPYC, Intel Xeon).", "HSE06 single point, 4 runs (171 atoms): 829 to 1,451 s each on 16 vCPUs (Intel Xeon)."]}